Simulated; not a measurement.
{"formula": "Rb3NpO4(OH)2·H2O", "space_group": "P2_1/c", "property": "orbital make-up of the electronic states", "method": {"name": "r²SCAN, with Löwdin's projections of the states", "program": "our DFT code", "known_error": "In our tests on 61 crystals, our DFT code and VASP agreed within 0.05 eV on a centre and 1 point on a share nine times in ten, but another choice of orbitals often changes a share by 10 to 60% of itself, and typically moves a centre by 0.1 eV, or by 0.3 for an early metal's d and 0.7 for a metal's p."}, "notes": ["Our DFT code projects the states on free atoms' orbitals, made orthogonal by Löwdin's method, and our own script averages over energy, so counts and shares are approximate.", "A shell's centre is the mean energy of the middle 80% of its filled states, over all its element's atoms, and its marks are the means around their 10% and 90% points. Its count includes its share of the bonds, so a formally empty shell has one too.", "What a shell has below the lowest energy that is counted, as in the 2s bands of N, O and F, is left out, so its count can be short.", "Energies are from the valence-band top, and states are counted down to −12 eV, or −17 for Rb 4p. A shell may have gaps between its marks, so its centre is a mean and needn't be a level. Weight in a distant band can pull a mark far out, and the centre too.", "In reality the 5f states of Np are much changed by spin–orbit coupling and by correlation, which are left out, so their figures are only a rough guide.", "The shares of the highest filled and the lowest empty state are means over any states that are degenerate with them. Those within 0.3 eV can differ, since a flatter band nearby can outweigh that state.", "The rest of the states lies in shells that aren't named, such as most elements' outer s, or in no orbital, as between the atoms. Most metals' empty p shells aren't projected on, so their neighbours' counts and shares take in part of that weight.", "The d shell of Np is wide enough to take in part of the neighbours' states, so its weight in the filled states can be too high.", "These states are calculated without spin–orbit coupling, which would split Rb 4p.", "The remaining notes are on the crystal's structure and ground state.", "Where empty 5f levels set the gap, that in r²SCAN can be far narrower than a hybrid functional's, and we haven't tested it against measurement.", "With spin–orbit coupling a gap in r²SCAN is usually too narrow, so it needn't be nearer the real one than the gap without."], "caution": "The crystal's structure or ground state is in some doubt; see the notes after the results.", "values": {"filled_shells": {"Rb 4p": {"electrons_per_atom": 6.0, "centre_eV": -9.13, "lower_mark_eV": -9.3, "upper_mark_eV": -8.9}, "Np 6d": {"electrons_per_atom": 1.8, "centre_eV": -3.04, "lower_mark_eV": -5.5, "upper_mark_eV": -2.3}, "Np 5f": {"electrons_per_atom": 3.6, "centre_eV": -1.67, "lower_mark_eV": -2.7, "upper_mark_eV": -0.1}, "O 2p": {"electrons_per_atom": 4.7, "centre_eV": -2.12, "lower_mark_eV": -5.0, "upper_mark_eV": -0.4}, "H 1s": {"electrons_per_atom": 0.3, "centre_eV": -5.83, "lower_mark_eV": -7.1, "upper_mark_eV": -3.9}}, "shares_within_0.3_eV_of_the_valence_band_top_percent": {"O 2p": 66, "Np 5f": 25, "the rest": 9}, "shares_within_0.3_eV_of_the_conduction_band_bottom_percent": {"Np 5f": 100}, "shares_of_the_highest_filled_state_percent": {"O 2p": 70, "Np 5f": 21, "the rest": 8}, "shares_of_the_lowest_empty_state_percent": {"Np 5f": 100}}, "structure": {"cell": {"a": 6.446, "b": 11.266, "c": 13.562, "beta": 116.89}, "sites": [["Rb", "4e", 0.0098, 0.2196, 0.2432], ["Rb", "4e", 0.2602, 0.6222, 0.0534], ["Rb", "4e", 0.4607, 0.54, 0.6324], ["Np", "4e", 0.3719, 0.2058, 0.592], ["O", "4e", 0.0482, 0.1652, 0.0098], ["O", "4e", 0.0591, 0.0197, 0.8615], ["O", "4e", 0.1991, 0.1096, 0.6418], ["O", "4e", 0.2593, 0.1162, 0.4588], ["O", "4e", 0.3131, 0.5739, 0.8244], ["O", "4e", 0.4578, 0.6967, 0.4581], ["O", "4e", 0.4904, 0.2089, 0.227], ["H", "4e", 0.0132, 0.1111, 0.0559], ["H", "4e", 0.0816, 0.5409, 0.7084], ["H", "4e", 0.0594, 0.0776, 0.9181], ["H", "4e", 0.2967, 0.513, 0.871]], "relaxed_in": "r²SCAN", "starting_structure": "a calculated one from the Materials Project"}, "ground_state": {"method": "r²SCAN", "program": "our DFT code", "energy_above_hull_meV_per_atom": 0, "magnetic_order": "none"}, "notes_on_the_results": {"notes": ["The highest energy at which Rb 4p holds most of the states is −8.80 eV, and the next band begins 1.65 eV above that.", "The remaining notes are on the crystal's structure and ground state.", "The ground state's band edges weren't searched for again with spin–orbit coupling, so its gap with that may be too wide."]}, "run_times": {"this_property": ["Our DFT code, r²SCAN single point with density of states (60 atoms, 36 k-points, 225-point k-mesh for the density of states): 3.4 min on 16 vCPUs (AMD EPYC)."]}}